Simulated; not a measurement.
{"formula": "Sc8Ga2Sn", "space_group": "C2/m", "property": "plasma frequency and Fermi velocity", "method": {"name": "r²SCAN", "program": "The DFT code and BoltzTraP2 26.3.1", "known_error": "In our tests on 28 metals, its plasma frequencies missed the measured ones by 13% in the median and were mostly too high, most of all in the magnets Fe and FeSn, at 1.7 and 2.6 times the measured."}, "notes": ["BoltzTraP2 interpolated the bands from 684 irreducible k-points. The sums over the Fermi surface are at 300 K, without spin–orbit coupling. The plasma frequency is Drude's, unscreened. All electrons are taken to have one mean free path λ, which isn't calculated. Correlations that make electrons heavier are left out.", "These are the figures of the magnetic order that is given, and can change much with that order."], "caution": "The crystal's structure or ground state is in some doubt; see the notes after the results.", "values": {"plasma_frequency_eV": 1.77, "rms_fermi_velocity_1e5_m_per_s": 1.73, "resistivity_times_mean_free_path_1e-16_ohm_m2": 29.6, "lowest_plasma_frequency_eV": 1.55, "highest_plasma_frequency_eV": 2.07, "resistivity_times_mean_free_path_along_best_axis_1e-16_ohm_m2": 21.8, "resistivity_times_mean_free_path_along_worst_axis_1e-16_ohm_m2": 37.0, "spin_polarisation_of_current_percent": 25}, "structure": {"cell": {"a": 15.568, "b": 4.604, "c": 7.494, "beta": 116.24}, "sites": [["Sc", "4i", 0.1038, 0, 0.4613], ["Sc", "4i", 0.1807, 0, 0.9336], ["Sc", "4i", 0.3346, 0, 0.7621], ["Sc", "4i", 0.4634, 0, 0.2576], ["Ga", "4i", 0.2989, 0, 0.3425], ["Sn", "2a", 0, 0, 0]], "relaxed_in": "r²SCAN", "starting_structure": "a calculated one from the Alexandria database"}, "ground_state": {"method": "r²SCAN", "program": "dft", "energy_above_hull_meV_per_atom": 61, "magnetic_order": "ferromagnetic", "kind_of_order_is_decided_in_this_method": false}, "notes_on_the_results": {"notes": ["The plasma frequency is 2.07 eV at 13° from c, 1.62 at 13° from the normal to the bc plane and 1.55 along b, with a root mean square of 1.77.", "The resistivity times λ is 21.8 × 10⁻¹⁶ Ω m² at 8° from c, 35.2 at 8° from the normal to the bc plane and 37.0 along b, with a harmonic mean of 29.6.", "The mean plasma frequency is 1.40 eV for the majority spin and 1.08 eV for the minority spin, which add in squares. In these sums the two spins have 0.51 and 0.37 states per eV and atom, with root-mean-square velocities of 1.80 and 1.62 × 10⁵ m/s. With one relaxation time, the current's spin polarisation is 25%, in favour of the majority spin.", "The remaining notes are on the crystal's structure and ground state.", "The magnetic order is undecided, since the lowest states are too close to rank with confidence. DFT often gives a metal weak moments that the real one lacks, so this one's may not be real."]}, "run_times": {"this_property": ["r²SCAN single point with band energies, 5 runs (11 atoms, 432 k-points, spin-polarised): from 43 s (bands at 94 k-points) to 68 s (bands at 320 k-points) on 16 vCPUs (AMD EPYC), summing to 4.5 min.", "BoltzTraP2, band interpolation and Boltzmann transport, 3 runs (11 atoms, 16 bands): from 4 s (94 irreducible k-points) to 6 s (684 irreducible k-points) on 4 vCPUs (AMD EPYC), summing to 15 s.", "Together these used 73 vCPU-minutes."]}}